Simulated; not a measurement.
{"material": "amorphous Bi₂O₃", "nominal_atomic_percent": {"Bi": 40.0, "O": 60.0}, "how_its_cells_were_made": "The learned potential PET-MAD-S 1.6 cooled 6 melts of about 100 atoms (starting temperature 3900 to 4200 K) at 86 to 91 K/ps, with its pressure corrected to DFT's, to 45% of their starting temperature, and then to 300 K in a few ps. VASP, in r²SCAN+rVV10 without spin, then relaxed each glass's atoms and volume at 0 K. Springs kept the hot anions from pairing. So fast a quench leaves more disorder than a real glass has, and the composition may really crystallise or unmix.", "cell": "Number 2 of 6. One cell's values scatter about the glass's.", "atoms_in_the_cell": {"Bi": 40, "O": 60}, "structure": {"method": "A learned potential's quench, last relaxed in r²SCAN+rVV10 by our DFT code.", "cubic_cell_side_angstrom": 12.238, "positions_angstrom": {"Bi": [[10.7, 1.12, 1.99], [12.11, 5.86, 8.78], [8.82, 5.22, 6.99], [0.72, 9.23, 8.86], [9.44, 5.03, 11.91], [0.48, 3.98, 0.82], [10.59, 2.68, 10.01], [9.75, 8.19, 10.84], [6.64, 8.23, 5.6], [5.58, 3.54, 7.1], [7.09, 7.95, 1.47], [3.64, 7.18, 2.27], [6.57, 4.71, 10.2], [10.52, 8.21, 2.7], [6.61, 8.56, 9.47], [7.2, 1.97, 2.07], [4.57, 11.73, 2.05], [4.0, 4.19, 0.56], [10.29, 4.55, 3.48], [2.74, 4.88, 5.62], [2.18, 0.49, 11.16], [2.48, 3.46, 9.61], [3.75, 10.73, 8.0], [7.88, 11.05, 12.08], [0.76, 10.59, 1.51], [7.46, 11.85, 8.48], [5.45, 0.25, 5.36], [9.02, 1.91, 5.71], [5.91, 1.49, 10.92], [0.22, 7.4, 5.75], [6.52, 5.28, 3.84], [8.06, 10.93, 3.91], [1.79, 1.89, 3.51], [11.95, 10.89, 4.86], [3.97, 9.32, 11.62], [10.99, 11.46, 10.79], [12.04, 2.99, 6.78], [0.9, 7.63, 12.15], [9.91, 9.43, 6.98], [3.5, 6.66, 9.32]], "O": [[1.61, 2.92, 11.59], [3.25, 11.15, 9.96], [4.24, 4.9, 10.59], [2.73, 5.97, 0.78], [5.09, 8.36, 1.23], [6.51, 5.22, 7.96], [0.48, 2.79, 8.81], [10.93, 2.76, 0.61], [6.54, 10.61, 10.04], [5.64, 0.84, 0.86], [1.31, 7.32, 7.93], [11.29, 8.91, 4.61], [11.99, 3.42, 3.16], [8.86, 2.18, 3.65], [7.71, 3.52, 6.13], [10.29, 4.19, 5.53], [8.94, 12.1, 10.41], [0.42, 9.81, 11.77], [6.2, 3.27, 11.99], [11.03, 10.93, 2.9], [8.4, 9.02, 4.84], [7.44, 0.52, 5.97], [9.88, 10.29, 12.17], [6.41, 0.42, 3.33], [3.85, 1.71, 10.86], [11.87, 7.69, 10.0], [10.83, 6.99, 6.96], [8.85, 6.29, 10.34], [6.0, 7.38, 3.74], [10.21, 11.32, 5.89], [1.71, 5.45, 9.91], [11.23, 4.58, 10.88], [10.26, 3.34, 7.98], [5.11, 7.67, 10.71], [7.8, 6.31, 5.42], [5.04, 4.78, 5.18], [7.49, 9.91, 2.1], [0.75, 4.83, 6.7], [11.26, 6.42, 3.65], [6.05, 10.51, 4.84], [2.84, 11.86, 0.67], [0.19, 8.48, 1.98], [2.57, 8.73, 0.95], [4.8, 8.99, 8.29], [3.56, 4.52, 7.49], [2.48, 8.16, 10.54], [0.25, 9.46, 6.71], [5.36, 12.01, 7.72], [5.09, 5.48, 2.02], [3.63, 0.77, 3.4], [8.66, 3.54, 10.48], [2.46, 2.85, 5.23], [7.56, 8.75, 11.75], [7.89, 9.99, 7.67], [11.96, 0.09, 0.55], [8.68, 0.71, 1.23], [10.88, 10.1, 8.94], [10.38, 7.15, 0.31], [2.25, 3.24, 2.03], [5.98, 2.92, 9.23]]}}, "density": {"method": "The volume that VASP's r²SCAN+rVV10 gave after the learned potential's quench.", "known_error": "It was 4% from the measured density (root mean square) in 45 oxide glasses and dense films.", "g_per_cm3": 8.44}, "thermal_conductivity": {"method": "Calculated by the harmonic theory of Allen and Feldman, in r²SCAN+rVV10 without spin, by our plane-wave PAW DFT code. That relaxed the cell's atoms again at its volume, to 0.003 eV/Å, and found its force constants by perturbation theory, at 500 eV and Γ. They were interpolated to 4×4×4 wavevectors, with the long-ranged forces of the Born charges. A mode's diffusivity sums its couplings to the others by the heat flux, and we gave that sum's delta function a Gaussian's standard deviation of 0.69 meV, which is four spacings of the lower half of the modes. The modes have Bose–Einstein statistics, and the structure is frozen at every temperature. Anharmonicity, the long free paths of sound waves, any electrons' heat and a film's interfaces are left out.", "known_error": "It usually reads low, and it failed its check on films. For about 55 bulk oxide glasses at room temperature, it gave a median 0.8 of the measured value, and 0.65 to 1.1 for eight in ten. About a quarter of those were measured as diffusivities, which we multiplied by our own heat capacities. For 19 oxide and nitride films the median was 0.8 too, but that range was 0.5 to 1.6, and it predicted the changes between one laboratory's films no better than assuming none. In–Zn and In–Ga–Zn oxides read 0.45 to 0.75, and no oxide of Hf or Zr could be checked. Other temperatures are nearly unchecked, and the cold values can be much lower still, as Si₃N₄'s was at 100 K.", "at_300_k_w_per_m_k": 0.464, "along_x_y_and_z_at_300_k_w_per_m_k": [0.482, 0.389, 0.521], "by_temperature_w_per_m_k": {"100 K": 0.263, "150 K": 0.344, "200 K": 0.4, "250 K": 0.438, "300 K": 0.464, "400 K": 0.494, "500 K": 0.51, "600 K": 0.52}}, "dielectric_response": {"method": "Perturbation theory in r²SCAN+rVV10 by our DFT code, on a shifted 2×2×2 mesh, with the ions' part from the harmonic modes at Γ. One soft mode can dominate that part in a cell.", "known_error": "These weren't themselves checked against measurements. In 356 oxide cells both constants were a median 2% above those of a method in VASP, whose static constant erred by about 25% against measured oxides. That one was 1.6 to 1.8 times too high for five of nine films with much La or Zr, and only 0.4 to 0.6 of the four highest measured constants, those of Nb₂O₅, SrTa₂O₆, LaLuO₃ and a bismuth borate.", "electronic_dielectric_constant": 5.31, "static_dielectric_constant": 29.8, "mean_born_charges_e": {"Bi": 3.89, "O": -2.59}}, "run_times": ["r²SCAN+rVV10 relaxation, perturbation theory with a field and Allen–Feldman sums in our DFT code (100 atoms): 946 s on 16 vCPUs (AMD EPYC)."]}